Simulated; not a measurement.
{"formula": "Li2Mo2O5(SeO3)2", "space_group": "Pmn2_1", "property": "relaxed structure and ground state", "method": {"name": "BLYP", "program": "dft", "in_general": "The crystal is relaxed with density functional theory in a plane-wave PAW code, using BLYP, a GGA functional, with spin. DFT starts from a learned potential's guess (PET-MAD or PET-OMat) where that lies near the starting structure, and from the starting structure too where the guess goes far. A few collinear magnetic orders are tried wherever a moment survives, and the relaxation keeps the starting symmetry unless such an order lowers it. All this is at 0 K, for perfectly ordered crystals, without zero-point energy, spin–orbit coupling, a Hubbard U or long-range dispersion forces."}, "structure": {"cell": {"a": 8.522, "b": 17.215, "c": 19.878}, "sites": [["Li", "2a", 0, 0.0071, 0], ["Li", "2a", 0, 0.0146, 0.4844], ["Li", "2a", 0, 0.4922, 0.2557], ["Li", "2a", 0, 0.4977, 0.7299], ["Li", "4b", 0.2331, 0.3353, 0.493], ["Li", "4b", 0.2341, 0.1632, 0.2387], ["Li", "4b", 0.2296, 0.6705, 0.4878], ["Li", "4b", 0.2279, 0.8359, 0.245], ["Mo", "4b", 0.2007, 0.8606, 0.5706], ["Mo", "4b", 0.2017, 0.8442, 0.0622], ["Mo", "4b", 0.2029, 0.0015, 0.8438], ["Mo", "4b", 0.2035, 0.6486, 0.8167], ["Mo", "4b", 0.2056, 0.4911, 0.0946], ["Mo", "4b", 0.2058, 0.3504, 0.814], ["Se", "2a", 0, 0.0095, 0.2238], ["Se", "2a", 0, 0.17, 0.8761], ["Se", "2a", 0, 0.2393, 0.3882], ["Se", "2a", 0, 0.2611, 0.6331], ["Se", "2a", 0, 0.2625, 0.1159], ["Se", "2a", 0, 0.4618, 0.9272], ["Se", "2a", 0, 0.5181, 0.4716], ["Se", "2a", 0, 0.658, 0.1206], ["Se", "2a", 0, 0.7076, 0.6783], ["Se", "2a", 0, 0.7778, 0.3675], ["Se", "2a", 0, 0.8002, 0.9194], ["Se", "2a", 0, 0.9825, 0.6767], ["O", "2a", 0, 0.0033, 0.762], ["O", "2a", 0, 0.0058, 0.8929], ["O", "2a", 0, 0.1014, 0.2492], ["O", "2a", 0, 0.1832, 0.6806], ["O", "2a", 0, 0.2653, 0.8479], ["O", "2a", 0, 0.2731, 0.0338], ["O", "2a", 0, 0.312, 0.4435], ["O", "2a", 0, 0.3993, 0.7925], ["O", "2a", 0, 0.4797, 0.0127], ["O", "2a", 0, 0.494, 0.1407], ["O", "2a", 0, 0.6021, 0.7878], ["O", "2a", 0, 0.6119, 0.492], ["O", "2a", 0, 0.7268, 0.8604], ["O", "2a", 0, 0.7519, 0.0906], ["O", "2a", 0, 0.7871, 0.6254], ["O", "2a", 0, 0.8016, 0.2864], ["O", "2a", 0, 0.892, 0.0348], ["O", "2a", 0, 0.9114, 0.549], ["O", "4b", 0.1563, 0.1929, 0.1341], ["O", "4b", 0.1563, 0.2462, 0.5717], ["O", "4b", 0.1563, 0.2597, 0.3299], ["O", "4b", 0.1571, 0.7292, 0.732], ["O", "4b", 0.1569, 0.4742, 0.5189], ["O", "4b", 0.1561, 0.6155, 0.0762], ["O", "4b", 0.1583, 0.9631, 0.2691], ["O", "4b", 0.1589, 0.3977, 0.9177], ["O", "4b", 0.1596, 0.7097, 0.3777], ["O", "4b", 0.16, 0.13, 0.8326], ["O", "4b", 0.1623, 0.9195, 0.6696], ["O", "4b", 0.1625, 0.7745, 0.9697], ["O", "4b", 0.1721, 0.9885, 0.4116], ["O", "4b", 0.1718, 0.0888, 0.527], ["O", "4b", 0.1727, 0.4118, 0.272], ["O", "4b", 0.1727, 0.0704, 0.0376], ["O", "4b", 0.1725, 0.5733, 0.2929], ["O", "4b", 0.1746, 0.4921, 0.6635], ["O", "4b", 0.1988, 0.8677, 0.1473], ["O", "4b", 0.1994, 0.7866, 0.5111], ["O", "4b", 0.2152, 0.9033, 0.8247], ["O", "4b", 0.219, 0.6147, 0.8987], ["O", "4b", 0.2327, 0.2869, 0.7469], ["O", "4b", 0.2339, 0.3926, 0.0792]], "relaxed_in": "BLYP", "starting_structure": "a measured one from the Crystallography Open Database", "before_relaxation": {"space_group": "Pmn2_1", "cell": {"a": 8.269, "b": 16.655, "c": 19.232}, "sites": [["Li", "2a", 0, 0.0016, 0], ["Li", "2a", 0, 0.0117, 0.4862], ["Li", "2a", 0, 0.4912, 0.2506], ["Li", "2a", 0, 0.4953, 0.7346], ["Li", "4b", 0.216, 0.3392, 0.4954], ["Li", "4b", 0.223, 0.1666, 0.2443], ["Li", "4b", 0.234, 0.6741, 0.4864], ["Li", "4b", 0.235, 0.838, 0.2448], ["Mo", "4b", 0.2011, 0.8625, 0.5733], ["Mo", "4b", 0.2022, 0.8428, 0.0637], ["Mo", "4b", 0.2037, 0.0024, 0.8477], ["Mo", "4b", 0.2042, 0.6478, 0.8172], ["Mo", "4b", 0.2061, 0.4896, 0.0961], ["Mo", "4b", 0.2066, 0.3508, 0.8149], ["Se", "2a", 0, 0.0107, 0.2245], ["Se", "2a", 0, 0.1726, 0.8814], ["Se", "2a", 0, 0.2366, 0.3904], ["Se", "2a", 0, 0.2642, 0.6385], ["Se", "2a", 0, 0.2661, 0.1167], ["Se", "2a", 0, 0.4655, 0.9284], ["Se", "2a", 0, 0.5183, 0.4701], ["Se", "2a", 0, 0.6584, 0.1257], ["Se", "2a", 0, 0.7058, 0.6767], ["Se", "2a", 0, 0.7807, 0.3693], ["Se", "2a", 0, 0.7983, 0.9206], ["Se", "2a", 0, 0.9834, 0.6806], ["O", "2a", 0, 0.0039, 0.7673], ["O", "2a", 0, 0.0078, 0.8986], ["O", "2a", 0, 0.1024, 0.2551], ["O", "2a", 0, 0.1826, 0.6853], ["O", "2a", 0, 0.2693, 0.8493], ["O", "2a", 0, 0.274, 0.0322], ["O", "2a", 0, 0.3126, 0.4442], ["O", "2a", 0, 0.4021, 0.7925], ["O", "2a", 0, 0.4801, 0.0161], ["O", "2a", 0, 0.4916, 0.1455], ["O", "2a", 0, 0.5989, 0.7867], ["O", "2a", 0, 0.613, 0.4939], ["O", "2a", 0, 0.7242, 0.8604], ["O", "2a", 0, 0.7544, 0.0942], ["O", "2a", 0, 0.7878, 0.6239], ["O", "2a", 0, 0.8003, 0.2857], ["O", "2a", 0, 0.8915, 0.0326], ["O", "2a", 0, 0.9177, 0.5523], ["O", "4b", 0.1546, 0.1971, 0.1355], ["O", "4b", 0.1548, 0.2505, 0.578], ["O", "4b", 0.1555, 0.2572, 0.3317], ["O", "4b", 0.1561, 0.7279, 0.7305], ["O", "4b", 0.1567, 0.4736, 0.5182], ["O", "4b", 0.1572, 0.616, 0.0809], ["O", "4b", 0.157, 0.9625, 0.2691], ["O", "4b", 0.159, 0.4019, 0.92], ["O", "4b", 0.1586, 0.7119, 0.3798], ["O", "4b", 0.1604, 0.1331, 0.8372], ["O", "4b", 0.1613, 0.92, 0.6756], ["O", "4b", 0.162, 0.7701, 0.9706], ["O", "4b", 0.1678, 0.9822, 0.4151], ["O", "4b", 0.1704, 0.0925, 0.5247], ["O", "4b", 0.1696, 0.4099, 0.2693], ["O", "4b", 0.1714, 0.065, 0.0435], ["O", "4b", 0.1712, 0.5716, 0.2944], ["O", "4b", 0.172, 0.4907, 0.6656], ["O", "4b", 0.1996, 0.873, 0.1486], ["O", "4b", 0.2009, 0.7931, 0.5076], ["O", "4b", 0.217, 0.902, 0.8334], ["O", "4b", 0.2223, 0.6094, 0.8992], ["O", "4b", 0.2358, 0.2891, 0.7452], ["O", "4b", 0.2369, 0.3889, 0.0828]]}}, "values": {"volume_Å3_per_atom": 14.29, "density_g_per_cm3": 3.69, "formation_energy_eV_per_atom": -1.696, "band_gap_eV": 2.28, "least_direct_gap_eV": 2.3, "magnetic_order": "none"}, "measured": ["The calculation began from the structure of COD 4330274 (Inorganic Chemistry, 2012, doi:10.1021/ic301334c)."], "notes_on_the_results": {"notes": ["Relaxed Li₂Mo₂O₅(SeO₃)₂: space group Pmn2_1, 204 atoms in the primitive cell, 14.29 Å³ per atom, 3.69 g/cm³", "Neighbours: Li1 and Li4 have 4 O at 1.98 to 2.13 Å [LiO₄ tetrahedron, angles 96 to 113°]. Li2 and Li3 have 5 O at 2.05 to 2.29 Å [LiO₅ square pyramid]. Li5 has 6 O at 2.08 to 2.53 Å. Li6, Li7 and Li8 have 6 O (5 at 2.03 to 2.37 and 1 at 2.55 to 2.67 Å). Mo1, Mo2, Mo3 and Mo6 have 6 O (2 at 1.73 to 1.74, 2 at 1.97 to 2.00 and 2 at 2.22 to 2.41 Å, the nearest two 102 to 104° apart) [MoO₆ octahedron, uneven bonds, angles 71 to 104°]. Mo4 and Mo5 have 6 O (2 at 1.73 to 1.74 and 4 at 1.98 to 2.40 Å, the nearest two 103 to 104° apart) [MoO₆ octahedron, uneven bonds, angles 71 to 104°]. Se1, Se2, Se3, Se4, Se5, Se6, Se7, Se8, Se9, Se10, Se11 and Se12 have 3 O at 1.64 to 1.83 Å [SeO₃ trigonal pyramid]. O1, O5, O9, O13, O14 and O15 have 1 Se at 1.72 to 1.73 Å and 2 Mo at 2.36 to 2.41 Å. O2, O8, O10, O11, O17 and O18 have 2 Mo at 1.97 to 1.99 Å and 1 Li at 2.10 to 2.29 Å. O3, O7, O12 and O16 have 1 Se at 1.66 to 1.67 Å and 2 Li at 2.19 to 2.27 Å. O4 and O6 have 1 Se at 1.64 Å and 2 Li at 2.66 to 2.67 Å. O19, O20, O22, O24 and O25 have 1 Se at 1.75 to 1.83 Å, 1 Mo at 1.98 to 2.22 Å and 1 Li at 2.08 to 2.32 Å. O21, O23 and O27 have 1 Se at 1.80 to 1.81 Å, 1 Mo at 2.00 Å (Se–O–Mo 133 to 135°) and 1 Li at 2.37 to 2.55 Å. O26, O28, O29 and O30 have 1 Se at 1.76 Å, 1 Li at 2.05 to 2.17 Å and 1 Mo at 2.22 to 2.25 Å. O31, O32, O33, O34, O35, O36, O37, O38, O39, O40, O41 and O42 have 1 Mo at 1.73 to 1.74 Å and 1 Li at 1.98 to 2.16 Å. The shortest Li–Mo distance is 3.41 Å, Mo–Mo 3.42 Å and Li–Li 3.89 Å.", "Formation energy: −1.696 eV per atom, from bcc Li (space group Im-3m), bcc Mo (space group Im-3m), trigonal Se (space group P3_121) and O₂ molecules.", "Magnetism: no moments survive from a start with parallel spins.", "Band gap (BLYP): 2.28 eV, indirect, from Γ to the zone-boundary point k = (0.5, 0.5, 0). The least direct gap is 2.30 eV, at the zone-boundary point k = (0.5, 0.5, 0). Here k is in the reciprocal axes of the conventional cell."]}, "run_times": {"this_calculation": ["The learned potential PET-MAD, first guess at the structure, which DFT may not use (204 atoms): 54 s on 4 vCPUs (Intel Xeon).", "BLYP single point, 2 runs (204 atoms): 2.3 min (16 k-points) and 6.6 min (4 k-points, spin-polarised) on 16 vCPUs.", "BLYP relaxation (204 atoms, 4 k-points, 10 steps): 3.6 min on 16 vCPUs (AMD EPYC).", "BLYP single point with band energies, 2 runs (204 atoms, 4 k-points): 6.3 min (bands at 21 k-points) and 7.6 min (bands at 15 k-points) on 16 vCPUs.", "Together these used 7.1 vCPU-hours."]}}